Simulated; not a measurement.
{"formula": "MnPd3Cu2", "space_group": "Cmmm", "property": "relaxed structure and formation energy", "method": {"name": "r²SCAN", "program": "dft", "known_error": "On magnetic metals in our tests, it missed measured formation enthalpies by 0.08 eV per atom and volumes by 2% on average. Its competing phases and elements may have used any of our builds. Put on one zero, their energies agreed within 0.13 meV per atom in nine of ten, but about one magnetic run in fifty ended in another state."}, "notes": ["A learned potential took the relaxation's first steps, and DFT finished it. No distortion of lower symmetry was looked for, except any that an order of spins or orbitals brings, so the crystal may be unstable against one.", "The hull is built from a list of measured and predicted phases of these elements, in the same method. Most of those were relaxed by a learned potential and then loosely by DFT, which in a few left the potential's cell as it was.", "In our tests the cohesive energies of 22 transition metals missed by 0.4 eV per atom on average, and a compound carries its elements' errors in proportion.", "The states at the Fermi level are averaged over about 0.1 eV.", "A label such as Pd1 counts that element's sites, in the structure's order.", "The formation energy is relative to antiferromagnetic δ-Mn (lower in r²SCAN than its usual form), fcc Pd (ferromagnetic in r²SCAN, unlike the real metal; the moments lower that metal by about 10 meV per Pd atom) and fcc Cu.", "r²SCAN can give a metal moments that are too large, or that the real one lacks, and can choose the wrong order."], "caution": "Some of these results are doubtful; see the notes after them.", "values": {"formation_energy_eV_per_atom": -0.296, "energy_above_hull_meV_per_atom": 0, "cohesive_energy_eV_per_atom": 4.18, "band_gap_eV": 0.0, "states_at_fermi_level_per_eV_per_atom": 0.16, "unenhanced_sommerfeld_coefficient_mJ_per_K2_per_mol_of_atoms": 0.37, "density_g_per_cm3": 10.1, "volume_Å3_per_atom": 13.73, "magnetic_order": "antiferromagnetic", "kind_of_order_is_decided_in_this_method": true, "net_moment_μB_per_formula_unit": 0.0, "dimensions_of_bonding": 3, "is_polar": false, "nearest_neighbours_Å": {"Pd–Cu": 2.58, "Mn–Pd": 2.62}, "neighbours": {"Mn": "8 Pd (2 at 2.62, 4 at 2.63 and 2 at 2.66 Å), 4 Cu (2 at 3.00 and 2 at 3.03 Å) and 2 Mn at 3.04 Å", "Pd1": "6 Cu (2 at 2.59, 2 at 2.61 and 2 at 2.64 Å), 2 Mn at 2.62 Å and 5 Pd (1 at 2.96 and 4 at 3.00 Å)", "Pd2": "5 Cu at 2.58 to 2.62 Å, 3 Mn (2 at 2.63 and 1 at 2.66 Å) and 6 Pd at 2.97 to 3.10 Å", "Cu1": "8 Pd (4 at 2.62 and 4 at 2.64 Å), 4 Mn at 3.00 Å and 2 Cu at 3.03 Å", "Cu2": "8 Pd (4 at 2.58 and 4 at 2.59 Å) and 6 Cu (4 at 3.02 and 2 at 3.03 Å)", "Cu3": "8 Pd (2 at 2.59, 4 at 2.60 and 2 at 2.61 Å), 4 Cu (2 at 2.98 and 2 at 3.02 Å) and 2 Mn at 3.03 Å"}, "lowest_mixture_of_other_formulas": [{"formula": "MnPd4Cu3", "space_group": "P4/mmm", "share_of_atoms": 0.667, "formation_energy_eV_per_atom": -0.257, "structure_is_from": "Alexandria"}, {"formula": "MnPd2Cu", "space_group": "P4/mmm", "share_of_atoms": 0.333, "formation_energy_eV_per_atom": -0.364, "structure_is_from": "OQMD"}], "energy_above_that_mixture_meV_per_atom": -3}, "structure": {"cell": {"a": 4.26, "b": 12.762, "c": 6.062}, "sites": [["Mn", "4i", 0, 0.1652, 0], ["Pd", "4k", 0, 0, 0.2562], ["Pd", "8n", 0, 0.3347, 0.2553], ["Cu", "2b", 0.5, 0, 0], ["Cu", "2c", 0.5, 0, 0.5], ["Cu", "4j", 0, 0.1682, 0.5]], "relaxed_in": "r²SCAN", "before_relaxation": {"source": "a calculated one from the Alexandria database", "space_group": "Cmmm", "cell": {"a": 4.355, "b": 13.031, "c": 5.999}, "sites": [["Mn", "4i", 0, 0.1641, 0], ["Pd", "4k", 0, 0, 0.2556], ["Pd", "8n", 0, 0.3335, 0.2526], ["Cu", "2b", 0.5, 0, 0], ["Cu", "2c", 0.5, 0, 0.5], ["Cu", "4j", 0, 0.1682, 0.5]]}}, "notes_on_the_results": {"notes": ["Another structure of this formula, one built by analogy with a form of MgPd₃Cu₂, in space group P-3m1, lies 5 meV per atom above the crystal, which counts as a tie, and has nearly the same volume.", "The relaxed crystal is itself among the listed phases, one from Alexandria.", "Its electrons could fill whole bands, but these overlap the next by at least 0.89 eV."]}, "run_times": {"relaxation_and_ground_state": ["The learned potential PET-OMat, first guess at the structure, which DFT may not use (12 atoms): 10 s on 4 vCPUs (AMD EPYC).", "r²SCAN single point (12 atoms, 72 k-points, spin-polarised): 32 s on 4 vCPUs (AMD EPYC).", "r²SCAN single point, 18 runs (spin-polarised): from 7 s (12 atoms, 270 k-points, light settings) to 1.9 min (24 atoms, 210 k-points, light settings) on 16 vCPUs, summing to 9.8 min.", "r²SCAN relaxation, 2 runs (spin-polarised, 5 steps): 14 s (12 atoms, 216 k-points) and 30 s (24 atoms, 135 k-points) on 16 vCPUs (AMD EPYC).", "r²SCAN single point with band energies (24 atoms, 288 k-points, bands at 114 k-points, spin-polarised): 56 s on 16 vCPUs (AMD EPYC).", "Together these used 3.1 vCPU-hours."]}}